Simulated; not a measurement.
{"formula": "HfTiSe4", "space_group": "C2/m", "property": "relaxed structure and formation energy", "method": {"name": "r²SCAN+rVV10", "program": "dft", "known_error": "On layered crystals in our tests, it missed measured formation enthalpies by 0.08 eV per atom and volumes by 1.9% on average. Its competing phases and elements may have used any of our builds. Put on one zero, their energies agreed within 0.13 meV per atom in nine of ten, but about one magnetic run in fifty ended in another state."}, "notes": ["A learned potential took the relaxation's first steps, and DFT finished it. No distortion of lower symmetry was looked for, except any that an order of spins or orbitals brings, so the crystal may be unstable against one.", "The values with spin–orbit coupling rest on a further run, with no atom moved. All the others leave it out. The states at the Fermi level that it has with the coupling are averaged over about 0.1 eV.", "The hull is built from a list of measured and predicted phases of these elements, in the same method. Most of those were relaxed by a learned potential and then loosely by DFT, which in a few left the potential's cell as it was.", "In our tests the cohesive energies of 22 transition metals missed by 0.4 eV per atom on average, and a compound carries its elements' errors in proportion.", "A label such as Se1 counts that element's sites, in the structure's order.", "The formation energy is relative to hcp Hf, ω-Ti (lower in r²SCAN+rVV10 than its usual form) and trigonal Se."], "caution": "Some of these results are doubtful; see the notes after them.", "values": {"formation_energy_eV_per_atom": -1.409, "energy_above_hull_meV_per_atom": 16, "cohesive_energy_eV_per_atom": 5.14, "band_gap_eV": 0.05, "gap_is_direct": true, "least_direct_gap_eV": 0.05, "density_g_per_cm3": 6.33, "volume_Å3_per_atom": 23.7, "magnetic_order": "none", "formation_energy_with_spin_orbit_eV_per_atom": -1.408, "band_gap_with_spin_orbit_eV": 0.0, "states_at_fermi_level_with_spin_orbit_per_eV_per_atom": 0.05, "dimensions_of_bonding": 2, "is_polar": false, "nearest_neighbours_Å": {"Ti–Se": 2.57, "Hf–Se": 2.65}, "neighbours": {"Hf": "6 Se at 2.65 Å [HfSe₆ octahedron]", "Ti": "6 Se (2 at 2.57 and 4 at 2.58 Å) [TiSe₆ octahedron]", "Se1": "2 Ti at 2.58 Å and 1 Hf at 2.65 Å", "Se2": "1 Ti at 2.57 Å and 2 Hf at 2.65 Å"}, "shortest_distances_of_other_pairs_Å": {"Hf–Ti": 3.66, "Hf–Hf": 3.66, "Ti–Ti": 3.66}, "lowest_mixture_of_other_formulas": [{"formula": "HfSe2", "space_group": "P-3m1", "share_of_atoms": 0.5, "formation_energy_eV_per_atom": -1.545, "structure_is_from": "the Materials Project"}, {"formula": "TiSe2", "space_group": "P-3m1", "share_of_atoms": 0.5, "formation_energy_eV_per_atom": -1.304, "structure_is_from": "the Materials Project"}], "energy_above_that_mixture_meV_per_atom": 16}, "structure": {"cell": {"a": 13.824, "b": 3.657, "c": 6.335, "beta": 117.37}, "sites": [["Hf", "2a", 0, 0, 0], ["Ti", "2d", 0, 0.5, 0.5], ["Se", "4i", 0.1238, 0, 0.4668], ["Se", "4i", 0.3734, 0, 0.0491]], "relaxed_in": "r²SCAN+rVV10", "before_relaxation": {"source": "a calculated one from the Alexandria database", "space_group": "C2/m", "cell": {"a": 14.781, "b": 3.66, "c": 6.33, "beta": 115.11}, "sites": [["Hf", "2a", 0, 0, 0], ["Ti", "2d", 0, 0.5, 0.5], ["Se", "4i", 0.1153, 0, 0.4569], ["Se", "4i", 0.3815, 0, 0.0587]]}}, "notes_on_the_results": {"notes": ["With a gap as narrow as this crystal's, r²SCAN+rVV10 can put the wrong valley lowest, as it does in Ge.", "Through its 6 Se, Hf shares edges with 2 Hf and 4 Ti. Through its 6 Se, Ti shares edges with 4 Hf and 2 Ti.", "The strongest bonds, judged by their lengths, form layers, and the shortest contact between those is Se–Se at 3.66 Å.", "Another structure of this formula, one from the Materials Project in space group P2/m, lies 1 meV per atom below the crystal, which counts as a tie, and has nearly the same volume.", "No lower state came from starting with parallel spins.", "The band gap is direct, at Γ.", "With spin–orbit coupling any gap is at most 0.03 eV.", "In r²SCAN+rVV10, a gap as narrow as this crystal's is often half the real one, or less."]}, "run_times": {"relaxation_and_ground_state": ["The learned potential PET-MAD, first guess at the structure, which DFT may not use (6 atoms): 12 s on 4 vCPUs (AMD EPYC).", "r²SCAN+rVV10 single point, 3 runs (6 atoms): from 12 s (240 k-points, light settings) to 17 s (60 k-points, spin-polarised) on 4 vCPUs (AMD EPYC), summing to 41 s.", "r²SCAN+rVV10 single point, 2 runs (6 atoms, 240 k-points, spin-polarised, light settings): 10 s each on 16 vCPUs (AMD EPYC).", "r²SCAN+rVV10 relaxation, 2 runs (6 atoms): 13 s (648 k-points, 4 steps) and 16 s (240 k-points, 7 steps) on 16 vCPUs (AMD EPYC).", "r²SCAN+rVV10 single point with band energies (6 atoms, 288 k-points, bands at 414 k-points): 11 s on 16 vCPUs (AMD EPYC).", "r²SCAN+rVV10 single point with band energies, 2 runs (6 atoms, 288 k-points, bands at 5 k-points): 16 to 19 s each on 4 vCPUs (AMD EPYC).", "r²SCAN+rVV10+SOC single point with band energies (6 atoms, 192 k-points, bands at 9 k-points): 10 s on 16 vCPUs (AMD EPYC).", "r²SCAN+rVV10+SOC single point with density of states (6 atoms, 135 k-points, 1,080-point k-mesh for the density of states): 91 s on 16 vCPUs (AMD EPYC).", "Together these used 49 vCPU-minutes."]}}